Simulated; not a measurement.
{"what": "The least recoil energy that knocks H off a surface, as in sputtering and in the ion step of plasma atomic layer etching", "surface": "a rearranged form of α-cristobalite SiO₂(101) with NH₂", "kick": "It's given to the H atom, along the outward normal.", "series": "Other records change the material, its ending, the modifier, its coverage, the kicked atoms or the angle.", "method": "Born–Oppenheimer molecular dynamics in plane-wave PAW DFT, with r²SCAN in VASP, a cutoff of 400 eV and no dipole correction. It has Γ alone, Gaussian smearing of 0.08 eV, whose free energy it follows, and the PAW files H, N, O and Si.", "search": "The kicked atoms are given one common velocity, and the rest start still, at 0 K. Velocity Verlet moves them on VASP's forces, with no thermostat and a time step that keeps each move under about 0.1 Å. As bonds stretch, the electrons are solved again from spin-polarised starts, and a lower state is taken. A trial near the threshold then goes back to about where that state became the lower. The energy that it still gains is added to the outward motion of the kicked atoms and their ligands. A trial ends once the leading atom has turned back, or has come clear, with whatever it carries, by 2.5 Å more than the covalent radii's sum and at least 4 Å, or by 0.8 Å less once it's over the whole slab and pulled by under 0.2 eV/Å. One that does neither in 1.6 ps or 700 steps, or that nears the slab's next image, counts as not leaving. One that is clear counts as leaving if it has energy to spare. That is its kinetic energy along the normal, less the binding that remains and the numerical drift of the total energy, of which a hot molecule, or one with atoms that weren't kicked, is charged only its rise's share. The binding comes from the slab and the fragment calculated apart, each neutral and as it stands. Kicks are tried until one that takes it off and one that doesn't lie within 6%. That assumes that a stronger kick never does less, which can fail where the atom runs into others or can take them with it. Where that seemed likely, a weaker kick was tried too.", "limits": "This is one site and one direction, and counts only the first flight. What leaves is taken to be neutral, and the electrons stay in their lowest state that was found. Their total spin is free to change, which a real flight may be too quick for, and would then cost more. There are no vibrations, which would spread the threshold, and no spin–orbit coupling, which would lower it for a heavy open-shell atom. It isn't the ion energy at which sputtering begins, since an ion passes on only part of its energy, and that has to be turned outwards.", "check_against_measurements": "Three thresholds in r²SCAN were checked against electron-beam damage. A threshold's largest part is the energy to free an atom, which was checked by 24 elements' cohesive energies, without zero-point or spin–orbit terms. In r²SCAN those are a mean of 0.36 eV (6%) off, and the differences between elements 0.51 eV (25%), of which 94% have the right sign. The three thresholds meet the marks that were set beforehand, and those differences miss theirs, of 20%. Neither check has a surface of this sort, so it's unchecked.", "slab": "H₂₄N₈O₅₆Si₃₂, over 163 Å². The slab was cut from the bulk crystal, with two sheets of tetrahedra. Its lowest layers are held at the bulk's places, and their cut bonds are capped with H. Its top was annealed with the learned potential PET-MAD-S 1.6, and r²SCAN+rVV10 then chose among several forms. Its top sheet keeps the crystal's tilts. In r²SCAN+rVV10 another pattern of tilts is lower, by 9 meV for each NH₂. All that, and any count in its name, describes the surface as it was first made. A further search with nothing added, on learned potentials and then in DFT, found a rearranged form, which is the start here. Its energy against the first, in eV a cell, is -0.12 in r²SCAN+rVV10, +0.04 in RPBE and -0.10 in rev-vdW-DF2. Back bonds broken: none. New ones: none. A real surface needn't have this form. Its lattice is r²SCAN+rVV10's, from our DFT code. Its free atoms were relaxed in r²SCAN in VASP, to a largest force of 0.04 eV/Å.", "threshold_in_r²SCAN": {"eV": 5.33, "between_eV": [5.184, 5.469], "found": "as the middle of those two kicks, to within 2.7%", "the_H_leaves_just_above_it_as": "H", "ratio_to_the_frozen_removal_energy": 1.04}, "the_kicked_atoms": {"about": "In r²SCAN, before the kick. Bonds are judged by distance, up to 1.25 times the covalent radii's sum, but none is counted between a compound's cations, and only one for an H on a non-metal. Bader's charges scatter by about 0.1 e between like atoms.", "kicked_mass_Da": 1.0, "depth_of_the_H_under_the_highest_atom_Å": 0.0, "bonds_to_the_rest_Å": {"H–N": [1.01]}, "Bader_charges_e": {"the_kicked_H": 0.42, "mean_of_the_atoms_that_hold_it": {"N": -1.68}}, "the_slab's_gap_on_these_k_points_eV": 5.65}, "frozen_removal_energy": {"about": "The energy to take the kicked atoms far away with every atom frozen, theirs and the slab's, as single points on the r²SCAN structure. The slab and the free atoms are each neutral, and each the lowest that a few starting spins led to. The other methods start from r²SCAN's electronic states, and only rVV10 has long-range dispersion. Nothing relaxes, so it's more than a desorption energy.", "eV": {"r²SCAN": 5.1, "r²SCAN+rVV10": 5.12, "PBEsol": 5.43, "RPBE": 5.01, "HSE06": 5.17}, "the_methods": "agree that it costs energy", "spread_eV": 0.41, "spread_%_of_r²SCAN's": 8.1, "moments_in_r²SCAN_μB": {"free H": 1, "the slab that is left": 1.0}}, "trials_in_r²SCAN": [{"kick_eV": 5.184, "outcome": "the H turned back", "after_fs": 23, "steps_calculated": 30, "highest_rise_Å": 1.46, "gained_by_changes_of_spin_state_eV": 0.05, "drift_of_the_total_energy_%_of_the_kick": 0.5}, {"kick_eV": 5.469, "outcome": "H leaves", "after_fs": 27, "steps_calculated": 35, "highest_rise_Å": 2.63, "kinetic_energy_along_the_normal_eV": 0.18, "binding_that_remains_eV": 0.01, "spare_eV": 0.14, "gained_by_changes_of_spin_state_eV": 0.06, "drift_of_the_total_energy_%_of_the_kick": 0.5}, {"kick_eV": 7.439, "outcome": "H leaves", "after_fs": 10, "steps_calculated": 31, "highest_rise_Å": 2.47, "kinetic_energy_along_the_normal_eV": 2.25, "binding_that_remains_eV": 0.02, "spare_eV": 2.21, "gained_by_changes_of_spin_state_eV": 0.02, "drift_of_the_total_energy_%_of_the_kick": 0.3}], "the_slowest_flight_that_left": {"about": "In r²SCAN, after the kick of 5.469 eV. The rise, the kinetic energy and the pull are along the normal, for the centre of mass of the kicked atoms with any ligands that hung on them, less any that have broken away. Their moment is that within the PAW spheres, which hold only part of it.", "columns": ["fs", "rise_Å", "kinetic_energy_eV", "the_cell's_potential_energy_eV", "pull_back_eV_per_Å", "moment_μB"], "rows": [[1.81, 0.53, 3.2, 2.25, 5.59, 0.0], [4.56, 1.03, 0.92, 4.37, 2.56, 0.25], [10.46, 1.57, 0.27, 4.97, 0.34, 0.36], [17.38, 2.03, 0.2, 5.08, 0.07, 0.38], [26.19, 2.56, 0.18, 5.08, 0.02, 0.38]], "hardest_pull_eV_per_Å": 5.66, "at_a_rise_of_Å": 0.44, "as_H_comes_clear": {"angle_from_the_normal_deg": 33, "kinetic_energy_of_its_sideways_motion_eV": 0.07, "kinetic_energy_of_the_slab_eV": 0.17, "largest_move_of_an_atom_of_the_slab_Å": 0.67}}, "least_energy_of_a_particle_that_could_give_the_kick": {"about": "By the kinematics of one elastic head-on collision, from the r²SCAN threshold. They hold only for one direct hit from behind the atom, as by an electron that has crossed a thin foil, and aren't thresholds for a plasma's ions.", "an_ion_eV": {"He": 8.29, "Ne": 29.4, "Ar": 55.5, "Kr": 113.0, "Xe": 176.0}, "an_electron_keV": 2.44}, "tests_of_the_method": {"The frozen removal energy in r²SCAN on a shifted 2×2 mesh": {"eV": 5.1, "difference_eV": 0.0, "difference_%": 0.0}}, "structure": {"about": "In Å, with atoms counted from 0.", "cell": [[12.857, 0.0, 0.0], [-2.052, 12.692, 0.0], [0.0, 0.0, 23.1]], "symbols": ["O", "O", "O", "O", "Si", "Si", "Si", "Si", "O", "O", "O", "O", "Si", "Si", "Si", "Si", "O", "O", "O", "O", "O", "O", "O", "O", "Si", "Si", "Si", "Si", "O", "O", "O", "O", "H", "H", "H", "H", "H", "H", "H", "H", "Si", "O", "O", "O", "Si", "Si", "Si", "Si", "O", "O", "O", "N", "H", "H", "N", "H", "O", "O", "O", "H", "Si", "O", "O", "O", "Si", "Si", "Si", "Si", "O", "O", "O", "N", "H", "H", "N", "H", "O", "O", "O", "H", "Si", "O", "O", "O", "Si", "Si", "Si", "Si", "O", "O", "O", "N", "H", "H", "N", "H", "O", "O", "O", "H", "Si", "O", "O", "O", "Si", "Si", "Si", "Si", "O", "O", "O", "N", "H", "H", "N", "H", "O", "O", "O", "H"], "positions": [[7.535, 10.621, 3.332], [5.86, 1.102, 3.332], [11.262, 7.448, 3.332], [2.133, 4.275, 3.332], [8.264, 12.061, 3.355], [6.589, 2.542, 3.355], [-0.866, 8.888, 3.355], [2.862, 5.715, 3.355], [9.266, 0.518, 3.774], [5.539, 3.691, 3.774], [10.942, 10.037, 3.774], [1.812, 6.864, 3.774], [3.929, 9.813, 3.843], [2.254, 0.294, 3.843], [7.656, 6.64, 3.843], [11.383, 3.467, 3.843], [5.402, 9.162, 3.898], [1.675, 12.335, 3.898], [9.129, 5.989, 3.898], [0.0, 2.816, 3.898], [4.058, 11.358, 4.29], [2.383, 1.84, 4.29], [7.785, 8.186, 4.29], [11.512, 5.013, 4.29], [6.907, 9.536, 4.345], [5.232, 0.017, 4.345], [10.634, 6.363, 4.345], [1.505, 3.19, 4.345], [9.48, 12.096, 4.414], [7.806, 2.577, 4.414], [0.351, 8.923, 4.414], [4.078, 5.75, 4.414], [8.755, 12.333, 2.0], [7.08, 2.814, 2.0], [-0.375, 9.16, 2.0], [3.353, 5.987, 2.0], [3.405, 9.703, 2.474], [1.73, 0.184, 2.474], [7.132, 6.53, 2.474], [10.859, 3.357, 2.474], [9.103, 1.718, 4.858], [2.952, 9.019, 4.857], [6.922, 10.153, 5.835], [8.92, 1.157, 6.363], [6.294, 9.939, 7.303], [8.974, 1.706, 7.891], [4.527, 7.803, 8.417], [5.044, 12.241, 8.818], [8.347, 0.585, 8.876], [5.488, 8.533, 7.331], [5.269, 11.135, 7.655], [4.772, 11.427, 10.284], [5.005, 10.434, 10.317], [4.952, 11.88, 11.17], [5.168, 8.143, 9.962], [4.669, 7.79, 10.771], [4.395, 6.243, 8.0], [3.742, 13.122, 8.409], [3.02, 8.39, 8.376], [6.175, 8.046, 10.101], [7.428, -7.8, 4.858], [1.277, -0.5, 4.857], [5.247, 0.634, 5.835], [7.245, -8.361, 6.363], [4.619, 0.42, 7.303], [7.299, -7.813, 7.891], [2.852, -1.716, 8.417], [3.37, 2.722, 8.818], [6.672, -8.934, 8.876], [3.814, -0.986, 7.331], [3.595, 1.616, 7.655], [3.099, 1.908, 10.284], [3.33, 0.915, 10.316], [3.283, 2.36, 11.17], [3.493, -1.375, 9.962], [2.994, -1.728, 10.771], [2.72, -3.276, 8.0], [2.067, 3.603, 8.409], [1.346, -1.129, 8.376], [4.5, -1.472, 10.101], [-0.027, -1.455, 4.858], [-6.178, 5.846, 4.857], [-2.208, 6.98, 5.835], [-0.209, -2.015, 6.363], [-2.836, 6.766, 7.303], [-0.156, -1.467, 7.891], [-4.602, 4.631, 8.417], [-4.085, 9.068, 8.818], [-0.782, -2.588, 8.876], [-3.641, 5.361, 7.331], [-3.86, 7.962, 7.656], [-4.358, 8.255, 10.284], [-4.124, 7.262, 10.318], [-4.179, 8.707, 11.17], [-3.962, 4.97, 9.962], [-4.461, 4.617, 10.771], [-4.734, 3.07, 7.999], [-5.387, 9.95, 8.408], [-6.109, 5.217, 8.376], [-2.955, 4.873, 10.101], [3.701, -4.627, 4.858], [-2.451, 2.673, 4.858], [1.52, 3.807, 5.836], [3.518, -5.188, 6.363], [0.892, 3.593, 7.303], [3.571, -4.64, 7.891], [-0.875, 1.458, 8.417], [-0.358, 5.895, 8.818], [2.945, -5.761, 8.876], [0.086, 2.187, 7.331], [-0.132, 4.789, 7.656], [-0.631, 5.082, 10.284], [-0.397, 4.089, 10.318], [-0.453, 5.535, 11.171], [-0.234, 1.798, 9.962], [-0.734, 1.445, 10.771], [-1.007, -0.103, 8.0], [-1.66, 6.777, 8.408], [-2.382, 2.044, 8.376], [0.773, 1.701, 10.101]], "held_atoms": [0, 1, 2, 3, 4, 5, 6, 7, 8, 9, 10, 11, 12, 13, 14, 15, 16, 17, 18, 19, 20, 21, 22, 23, 24, 25, 26, 27, 28, 29, 30, 31, 32, 33, 34, 35, 36, 37, 38, 39], "kicked_atoms": [53], "direction_of_the_kick": [0, 0, 1], "moves_of_over_0.2_Å_by_the_end_of_the_trial_at_5.469_eV": {"N 51": [-0.05, 0.09, 0.19], "H 52": [0.44, 0.37, 0.34], "H 53": [-0.16, -1.04, 2.63]}}, "run_times": ["r²SCAN relaxation in VASP (120 atoms): 414 s on 32 vCPUs (AMD EPYC).", "single point in VASP (r²SCAN), 6 runs (119 to 120 atoms): 85 to 300 s each on 32 vCPUs (AMD EPYC, Intel Xeon).", "single points of a free atom or molecule in VASP, in several spin states (r²SCAN) (1 atoms): 19 s on 16 vCPUs (Intel Xeon).", "a leg of a r²SCAN trajectory in VASP, 3 runs (120 atoms): 1,620 to 2,914 s each on 32 vCPUs (AMD EPYC, Intel Xeon).", "single points in VASP (r²SCAN, r²SCAN+rVV10, PBEsol, RPBE), 2 runs (119 to 120 atoms): 103 to 285 s each on 32 vCPUs (AMD EPYC, Intel Xeon).", "single points of a free atom or molecule in VASP, in several spin states (r²SCAN, r²SCAN+rVV10, PBEsol, RPBE) (1 atoms): 44 s on 16 vCPUs (Intel Xeon).", "r²SCAN single point in VASP, with Bader's charges by critic2 (120 atoms): 295 s on 32 vCPUs (Intel Xeon).", "single points in VASP (r²SCAN, HSE06), 2 runs (119 to 120 atoms): 452 to 543 s each on 32 vCPUs (AMD EPYC, Intel Xeon).", "single points of a free atom or molecule in VASP, in several spin states (r²SCAN, HSE06) (1 atoms): 64 s on 16 vCPUs (AMD EPYC)."]}